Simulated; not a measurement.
{"formula": "Ba2Pd2Ag", "space_group": "Immm", "property": "orbital make-up of the electronic states", "method": {"name": "r²SCAN, with Löwdin's projections of the states", "program": "our DFT code", "known_error": "In our tests on 61 crystals, our DFT code and VASP agreed within 0.05 eV on a centre and 1 point on a share nine times in ten, but another choice of orbitals often changes a share by 10 to 60% of itself, and typically moves a centre by 0.1 eV, or by 0.3 for an early metal's d and 0.7 for a metal's p."}, "notes": ["Our DFT code projects the states on free atoms' orbitals, made orthogonal by Löwdin's method, and our own script averages over energy, so counts and shares are approximate.", "A shell's centre is the mean energy of the middle 80% of its filled states, over all its element's atoms, and its marks are the means around their 10% and 90% points. Its count includes its share of the bonds, so a formally empty shell has one too.", "Energies are from the Fermi level, and states are counted down to −12 eV, or −17 for Ba 5p. A shell may have gaps between its marks, so its centre is a mean and needn't be a level. Weight in a distant band can pull a mark far out, and the centre too.", "Densities of states are of both spins, and are converged to about 5%, except beside narrow peaks and in dips. Those at the Fermi level are averaged over about 0.1 eV, so beside a steep edge they take in its tail.", "The rest of the states lies in shells that aren't named, such as most elements' outer s, or in no orbital, as between the atoms. Most metals' empty p shells aren't projected on, so their neighbours' counts and shares take in part of that weight.", "The empty d shell of Ba is projected on for the shares, and not for the counts.", "The d shell of Ba is wide enough to take in part of the neighbours' states, so its weight at the Fermi level can be too high.", "These states are calculated without spin–orbit coupling, which would split Ba 5p."], "structure": {"cell": {"a": 4.868, "b": 5.832, "c": 9.458}, "sites": [["Ba", "4i", 0, 0, 0.3043], ["Pd", "4g", 0, 0.2515, 0], ["Ag", "2b", 0, 0.5, 0.5]], "relaxed_in": "r²SCAN", "starting_structure": "a calculated one from the Alexandria database"}, "values": {"filled_shells": {"Ba 5p": {"electrons_per_atom": 6.0, "centre_eV": -14.16, "lower_mark_eV": -14.6, "upper_mark_eV": -13.8}, "Pd 4d": {"electrons_per_atom": 9.6, "centre_eV": -2.66, "lower_mark_eV": -3.7, "upper_mark_eV": -1.8}, "Ag 4d": {"electrons_per_atom": 9.9, "centre_eV": -5.01, "lower_mark_eV": -5.3, "upper_mark_eV": -4.0}}, "states_at_the_fermi_level_per_eV_per_atom": 0.38, "mean_states_per_eV_per_atom_in_ranges_from_the_fermi_level": {"−1.5 to 0 eV": 0.34, "−0.3 to 0 eV": 0.31, "0 to 0.3 eV": 0.52, "0 to 1.5 eV": 0.68}, "shares_at_the_fermi_level_percent": {"Ba 5d": 49, "Pd 4d": 12, "Ag 4d": 2, "the rest": 37}, "states_at_the_fermi_level_per_eV_per_atom_of_its_element": {"Ba 5d": 0.47, "Pd 4d": 0.12, "Ag 4d": 0.033}}, "ground_state": {"method": "r²SCAN", "program": "our DFT code", "energy_above_hull_meV_per_atom": 14, "magnetic_order": "none"}, "notes_on_the_results": {"notes": ["Within 1.5 eV of the Fermi level the density of states, per eV and atom and averaged over about 0.1 eV, is highest (1.07) at the upper end of that range. Within 1.5 eV of the Fermi level it is lowest (0.26) at −0.45 eV."]}, "run_times": {"this_property": ["Our DFT code, r²SCAN single point with density of states, 2 runs (5 atoms, 8×8×8 k-mesh, 15×15×15 k-mesh for the density of states): 12 to 18 s each on 16 vCPUs (AMD EPYC).", "Of these, the runs added for the analysis of the shells (methods run: r²SCAN) used 3.2 vCPU-minutes.", "Of these, the runs added for the analysis of the Fermi level (methods run: r²SCAN) used 4.8 vCPU-minutes.", "A calculation may also rest on runs that weren't added for it."]}}